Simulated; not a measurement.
{"material": "P4/nmm TaMoN(001) on Fm-3m Rh(100)", "family": "joints between two conductors", "design": {"substrate": "Rh", "film": "TaMoN", "fit": 1}, "method": "One abrupt interface between two stoichiometric slabs in vacuum, at 0 K, with the film strained to the substrate. Indices are on the axes of each space group's standard setting. Each crystal was relaxed beforehand in r²SCAN+rVV10 in VASP. The learned potential PET-MAD ranked its faces and endings, and with D3 chose the arrangement, and but for magnetic metals and some other magnets set the film's thinning and inner displacements and each slab's far face, which DFT holds as they are. r²SCAN+rVV10 in our DFT code (PAW, 480 eV, dipole correction) relaxed up to 6 Å on each side of the interface, and the same atoms of each slab alone, for up to three pairs of endings. The values are those of the pair with the highest work of separation less the cost of its two cuts, which is the potential's less what the bare slabs gain in DFT.", "check_against_measurements": {"summary": "The works were compared with published values for 30 pairs. The 6 pairs of solid elements, whose values rest on estimated surface energies, were 0.27 J/m² off (root mean square), but the 24 of a metal on a carbide, nitride or boride, mostly measured as liquid drops and then raised by 28% (the median by which the solid metals' calculated surface energies exceed their liquids' measured surface tensions), were 1.3 J/m² too high on average, and their differences hardly beat predicting none (1.15 against 1.26 J/m²). The work functions of 41 faces, nearly all of elements, were 0.31 eV off, and 0.11 eV too low on average. Works between other compounds, and the distance, are unchecked. About a fifth of the library was added after this comparison: most of its magnets, ordered alloys and semimetals, every crystal of over 24 atoms, and those with Pr, Nd or a noble gas.", "properties": {"work of separation": {"bar": "missed, with an error in a change of 1.18 J/m², against a bar of 0.45 and 1.44 for predicting no change", "least_change_taken_as_resolved": "1.45 J/m²"}, "contact potential": {"bar": "missed, with an error in a change of 0.41 eV, against a bar of 0.30 and 0.82 for predicting no change", "least_change_taken_as_resolved": "0.45 eV"}}}, "warnings": ["Nothing tests how far the two crystals would react in time, or whether this interface could be grown. Other faces, endings or oxygen contents can give very different values."], "substrate": {"formula": "Rh", "space_group": "Fm-3m", "lattice_lengths_A": [3.795, 3.795, 3.795], "face": "(100)", "cells_in_the_ending": 1, "outer_planes_before_relaxing": "Rh, Rh at 1.9 Å", "bare_work_function_eV": 5.17}, "film": {"formula": "TaMoN", "space_group": "P4/nmm", "lattice_lengths_A": [3.072, 3.072, 7.81], "face": "(001)", "cells_in_the_ending": 1, "outer_planes_before_relaxing": "N, Ta at 0.3 Å, Mo at 2.2 Å", "on_the_relaxed_bare_face": "each element's outermost atom lies at a depth of 0.0 Å for N, 0.4 Å for Ta and 2.2 Å for Mo", "note": "The lattice lengths are the unstrained crystal's, and the bare levels the strained film's.", "bare_work_function_eV": 2.65}, "fit": "4 cells of TaMoN(001) on 5 of Rh(100), with [010] along [01-3], in 36.0 Å² and 83 atoms; the film is strained by −2.4% and −2.4% in the plane and +1.7% along its normal", "values": {"work_of_separation_J_per_m2": 2.91, "shortest_distance_across_A": 2.23, "contact_potential_eV": -2.52}, "standard_errors": {}, "definitions": {"work_of_separation_J_per_m2": "The energy to part the interface into two relaxed slabs, with the film still strained.", "shortest_distance_across_A": "The shortest distance between an atom of the substrate and one of the film.", "contact_potential_eV": "The film's work function less the substrate's, on the bare faces that join."}, "search": ["the learned potential PET-MAD, with D3's dispersion, relaxed 32 placings, and has a work of separation of 2.96 J/m² for this one", "TaMoN ends, before relaxing and in one cell of its face, in N, Ta at 0.3 Å, Mo at 2.2 Å"], "other_endings": [], "bonding": "shortest distance across 2.23 Å (N–Rh, the film's atom first); contacts within 1.17 times their covalent radii and 0.7 Å of both atoms' shortest: N–Rh 5.6 per nm² at 2.23–2.25 Å, Ta–Rh 22.2 per nm² at 2.67–3.23 Å", "structure": {"cell_A": [[2.683, 5.366, 0.0], [-5.366, 2.683, 0.0], [0.0, 0.0, 40.96]], "symbols": "Rh Rh Rh Rh Rh Rh Rh Rh Rh Rh Rh Rh Rh Rh Rh Rh Rh Rh Rh Rh Rh Rh Rh Rh Rh Rh Rh Rh Rh Rh Rh Rh Rh Rh Rh N Ta Mo Mo Ta N N Ta Mo Mo Ta N N Ta Mo Mo Ta N N Ta Mo Mo Ta N N Ta Mo Mo Ta N N Ta Mo Mo Ta N N Ta Mo Mo Ta N N Ta Mo Mo Ta N", "substrate_atoms": 35, "positions_from_the_learned_potential_A": [[0.01, 5.36, 6.8], [-1.34, 4.02, 8.61], [-2.68, 2.68, 10.5], [-1.34, 4.02, 12.4], [-2.68, 2.69, 14.28], [-1.38, 4.04, 16.18], [-2.67, 2.67, 18.14], [-2.68, 2.68, 6.8], [-1.34, 6.71, 8.61], [-2.68, 5.37, 10.5], [-1.34, 6.71, 12.4], [-2.69, 5.37, 14.29], [-1.35, 6.73, 16.17], [-2.68, 5.36, 18.03], [-2.68, 5.36, 6.8], [-4.02, 4.02, 8.61], [-5.37, 2.68, 10.5], [-4.02, 4.02, 12.4], [-0.0, 0.0, 14.27], [-4.01, 3.98, 16.17], [-0.02, 0.02, 18.15], [-2.68, 8.05, 6.8], [1.34, 4.02, 8.61], [0.0, 2.68, 10.5], [1.34, 4.02, 12.4], [-0.0, 2.69, 14.31], [1.39, 4.05, 16.18], [0.0, 2.69, 17.89], [0.01, 2.68, 6.8], [-1.34, 1.34, 8.61], [0.0, 5.37, 10.5], [-1.34, 1.34, 12.4], [0.0, 5.36, 14.29], [-1.36, 1.33, 16.16], [0.0, 5.36, 18.0], [-0.28, 2.65, 34.16], [-4.97, 3.32, 33.79], [-0.28, 2.66, 31.92], [-4.97, 3.33, 30.39], [-0.27, 2.66, 28.55], [-4.97, 3.33, 28.2], [-0.27, 2.66, 26.26], [-4.97, 3.33, 25.91], [-0.28, 2.65, 24.05], [-4.97, 3.31, 22.49], [-0.27, 2.66, 20.52], [-4.96, 3.34, 20.29], [1.06, 5.34, 34.16], [-3.63, 6.01, 33.79], [1.06, 5.34, 31.92], [-3.63, 6.01, 30.39], [1.07, 5.34, 28.55], [-3.63, 6.01, 28.2], [1.07, 5.34, 26.26], [-3.63, 6.01, 25.91], [1.07, 5.34, 24.05], [-3.62, 6.01, 22.54], [1.08, 5.33, 20.52], [-3.63, 6.01, 20.42], [-2.96, 3.99, 34.16], [-2.29, 1.98, 33.79], [-2.96, 4.0, 31.92], [-2.29, 1.98, 30.39], [-2.96, 4.0, 28.55], [-2.29, 1.99, 28.2], [-2.96, 4.0, 26.26], [-2.29, 1.99, 25.91], [-2.96, 3.99, 24.05], [-2.3, 1.99, 22.5], [-2.96, 4.02, 20.52], [-2.26, 1.99, 20.3], [-1.62, 6.68, 34.16], [-0.95, 4.67, 33.79], [-1.62, 6.68, 31.92], [-0.95, 4.67, 30.39], [-1.62, 6.68, 28.55], [-0.94, 4.67, 28.2], [-1.62, 6.68, 26.26], [-0.94, 4.67, 25.91], [-1.61, 6.69, 24.07], [-0.95, 4.68, 22.55], [-1.59, 6.66, 20.23], [-0.93, 4.65, 20.43]], "relaxed_positions_A": [[0.01, 5.36, 6.8], [-1.34, 4.02, 8.61], [-2.68, 2.68, 10.5], [-1.34, 4.02, 12.4], [-2.68, 2.68, 14.28], [-1.38, 4.02, 16.19], [-2.63, 2.66, 18.15], [-2.68, 2.68, 6.8], [-1.34, 6.71, 8.61], [-2.68, 5.37, 10.5], [-1.34, 6.71, 12.4], [-2.68, 5.37, 14.3], [-1.34, 6.73, 16.18], [-2.68, 5.36, 18.03], [-2.68, 5.36, 6.8], [-4.02, 4.02, 8.61], [-5.37, 2.68, 10.5], [-4.02, 4.02, 12.4], [0.01, 0.0, 14.28], [-4.0, 3.98, 16.18], [0.0, 0.04, 18.16], [-2.68, 8.05, 6.8], [1.34, 4.02, 8.61], [0.0, 2.68, 10.5], [1.34, 4.02, 12.4], [0.0, 2.69, 14.31], [1.39, 4.06, 16.19], [0.01, 2.69, 17.89], [0.01, 2.68, 6.8], [-1.34, 1.34, 8.61], [0.0, 5.37, 10.5], [-1.34, 1.34, 12.4], [0.0, 5.36, 14.3], [-1.34, 1.32, 16.16], [0.02, 5.35, 17.98], [-0.34, 2.66, 34.18], [-5.03, 3.33, 33.81], [-0.34, 2.66, 31.94], [-5.03, 3.33, 30.42], [-0.33, 2.66, 28.57], [-5.03, 3.33, 28.22], [-0.33, 2.66, 26.29], [-5.03, 3.33, 25.93], [-0.34, 2.66, 24.06], [-5.03, 3.32, 22.51], [-0.33, 2.67, 20.54], [-5.02, 3.34, 20.28], [1.0, 5.34, 34.18], [-3.69, 6.01, 33.81], [1.0, 5.34, 31.94], [-3.69, 6.02, 30.42], [1.01, 5.35, 28.57], [-3.69, 6.02, 28.22], [1.01, 5.35, 26.29], [-3.69, 6.02, 25.93], [1.01, 5.35, 24.06], [-3.68, 6.02, 22.58], [1.01, 5.34, 20.54], [-3.7, 6.02, 20.43], [-3.02, 4.0, 34.18], [-2.35, 1.99, 33.81], [-3.02, 4.0, 31.94], [-2.35, 1.99, 30.42], [-3.02, 4.01, 28.57], [-2.35, 1.99, 28.22], [-3.02, 4.0, 26.29], [-2.35, 1.99, 25.93], [-3.02, 4.0, 24.06], [-2.36, 1.99, 22.52], [-3.02, 4.03, 20.55], [-2.33, 2.0, 20.28], [-1.68, 6.68, 34.18], [-1.01, 4.67, 33.81], [-1.68, 6.69, 31.94], [-1.01, 4.67, 30.42], [-1.68, 6.69, 28.57], [-1.01, 4.68, 28.22], [-1.68, 6.69, 26.29], [-1.0, 4.68, 25.93], [-1.67, 6.69, 24.07], [-1.01, 4.68, 22.59], [-1.66, 6.66, 20.41], [-1.0, 4.66, 20.45]], "largest_force_eV_per_A": 0.04}, "run_times": ["structure search with the learned potential PET-MAD and D3 (83 atoms): 106 s on 16 vCPUs (AMD EPYC).", "r²SCAN+rVV10 relaxation of a slab in our DFT code, 3 runs (35 to 83 atoms): 58 to 471 s each on 16 vCPUs (AMD EPYC).", "r²SCAN+rVV10 single point of a slab in our DFT code, 3 runs (35 to 83 atoms): 57 to 247 s each on 16 vCPUs (AMD EPYC, Intel Xeon)."]}